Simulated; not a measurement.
{"formula": "Mo2CoB2", "space_group": "Immm", "property": "shifts of the vibrations at Γ with pressure", "method": {"name": "harmonic modes at Γ, from force constants by perturbation theory in r²SCAN, in cells with 2% less and more volume, with the shape and atoms relaxed", "program": "The DFT code, with our own scripts for the modes and their slopes", "known_error": "In our only test on a metal, Sb, the slope was nearly twice the measured one, while in 14 insulators without moments, half of 62 measured slopes, all under 10 cm⁻¹ per GPa, were met within 0.4."}, "notes": ["A Grüneisen parameter is −d ln ν/d ln V, and a slope is that times the frequency over the bulk modulus, both at zero pressure and 0 K.", "In our tests on 20 non-magnetic metals in r²SCAN, 1.5 times the k-points along each axis changed the highest line's Grüneisen parameter by 3% or less in 18, and by 10 and 14% in the other two.", "In our tests, two codes' Grüneisen parameters differed by up to 0.15 for lines above 170 cm⁻¹, and mostly by up to 0.4 for those from 90 to 150, and none under 90 was compared.", "The k-points can move a metal's low modes far: in our tests a denser mesh raised one by half in one metal, and made a large imaginary one real in another."], "caution": "Some of these results are doubtful; see the notes after them.", "values": {"highest_mode_slope_cm-1_per_GPa": 3.0, "highest_mode_gruneisen_parameter": 1.54, "least_gruneisen_parameter_of_modes_from_50_cm-1": 1.5, "modes": [{"frequency_cm-1": 220, "symmetry": "B2g", "allowed_in": "Raman", "gruneisen_parameter": 1.9, "slope_cm-1_per_GPa": 1.3, "kinetic_energy_and_motion": "Mo 100%"}, {"frequency_cm-1": 222, "symmetry": "B3g", "allowed_in": "Raman", "gruneisen_parameter": 1.96, "slope_cm-1_per_GPa": 1.3, "kinetic_energy_and_motion": "Mo 97%"}, {"frequency_cm-1": 235, "symmetry": "B3u", "allowed_in": "infrared", "gruneisen_parameter": 2.13, "slope_cm-1_per_GPa": 1.5, "kinetic_energy_and_motion": "Co 73%, Mo 26%"}, {"frequency_cm-1": 268, "symmetry": "B1u", "allowed_in": "infrared", "gruneisen_parameter": 1.92, "slope_cm-1_per_GPa": 1.6, "kinetic_energy_and_motion": "Co 78%, Mo 22%"}, {"frequency_cm-1": 269, "symmetry": "Ag", "allowed_in": "Raman", "gruneisen_parameter": 1.5, "slope_cm-1_per_GPa": 1.2, "kinetic_energy_and_motion": "Mo 99%"}, {"frequency_cm-1": 285, "symmetry": "B2u", "allowed_in": "infrared", "gruneisen_parameter": 1.67, "slope_cm-1_per_GPa": 1.5, "kinetic_energy_and_motion": "Co 68%, Mo 28%"}, {"frequency_cm-1": 455, "symmetry": "B2u", "allowed_in": "infrared", "gruneisen_parameter": 1.96, "slope_cm-1_per_GPa": 2.7, "kinetic_energy_and_motion": "B 88%"}, {"frequency_cm-1": 497, "symmetry": "B1u", "allowed_in": "infrared", "gruneisen_parameter": 1.82, "slope_cm-1_per_GPa": 2.8, "kinetic_energy_and_motion": "B 92%"}, {"frequency_cm-1": 500, "symmetry": "B3g", "allowed_in": "Raman", "gruneisen_parameter": 1.78, "slope_cm-1_per_GPa": 2.7, "kinetic_energy_and_motion": "B 97%"}, {"frequency_cm-1": 616, "symmetry": "B3u", "allowed_in": "infrared", "gruneisen_parameter": 1.7, "slope_cm-1_per_GPa": 3.2, "kinetic_energy_and_motion": "B 91%"}, {"frequency_cm-1": 631, "symmetry": "Ag", "allowed_in": "Raman", "gruneisen_parameter": 1.61, "slope_cm-1_per_GPa": 3.1, "kinetic_energy_and_motion": "B 99%; stretches B–B"}, {"frequency_cm-1": 634, "symmetry": "B1g", "allowed_in": "Raman", "gruneisen_parameter": 1.54, "slope_cm-1_per_GPa": 3.0, "kinetic_energy_and_motion": "B 100%"}], "bulk_modulus_GPa": 326, "percent_change_of_axes_for_1_percent_of_volume": {"a": 0.31, "b": 0.34, "c": 0.35}}, "structure": {"cell": {"a": 3.154, "b": 4.538, "c": 7.08}, "sites": [["Mo", "4i", 0, 0, 0.2993], ["Co", "2b", 0, 0.5, 0.5], ["B", "4g", 0, 0.2943, 0]], "relaxed_in": "r²SCAN", "starting_structure": "a calculated one from the Materials Project"}, "ground_state": {"method": "r²SCAN", "program": "dft", "energy_above_hull_meV_per_atom": 0, "magnetic_order": "none"}, "notes_on_the_results": {"notes": ["If it's really a metal, free electrons largely hide the infrared lines.", "A separate calculation of its harmonic spectrum, by frozen waves, found no imaginary mode at its own wavevectors."]}, "run_times": {"this_property": ["r²SCAN relaxation in a fixed cell, 5 runs (5 atoms, 1,728 k-points): from 4 s (1 step) to 11 s (4 steps) on 16 vCPUs (AMD EPYC), summing to 40 s.", "r²SCAN relaxation in a fixed cell (5 atoms, 1,728 k-points, 4 steps): 31 s on 4 vCPUs (Intel Xeon Platinum 8488C).", "r²SCAN DFPT Γ-point phonons with their ground state, 3 runs (5 atoms, 1,728 k-points): 3.0 to 3.3 min each on 16 vCPUs (AMD EPYC), summing to 9.3 min.", "Together these used 2.7 vCPU-hours."]}}